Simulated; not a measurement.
{"film": "amorphous In–Zn oxide (In:Zn = 1:5)", "defect": "an oxygen vacancy", "method": "Plane-wave PAW DFT in VASP 6.6.1, with the potentials In_d, Ga_d_GW, Zn, O and H, at 450 eV, in a periodic amorphous cell of about 72 metal atoms, made self-consistent at the one k-point (¼, ¼, ¼). Each run begins with a rough one in PBEsol, which in a charged cell gives a BRMIX warning, as it starts from neutral atoms. Every run is a single point at a structure that r²SCAN relaxed in our DFT code, in a cell that a learned potential had quenched. A defect's structure is a minimum from a search about one site. It needn't be the lowest there, nor its charge the stable one. The cell has one defect for about 100 O, and a uniform background cancels any charge. Its O are matched to the perfect film's by the least movement, which also names any vacant site, and a distance from the defect is from the nearest of that site and its H. The O K edge is the absorption of X-rays by one O's 1s electron, in the dipole approximation, as the mean of three polarisations. The cell is made self-consistent, without spin, with a whole 1s electron or half of one taken from that O and from the cell, in the meta-GGA r²SCAN or LAK. With that density held, the empty levels are found at four special k-points. A line's energy is its level, plus the cost in total energy of the whole hole in the same functional, plus one constant for each method, which puts crystalline ZnO's highest peak at 537.6 eV, the median of seven published spectra, which span 1.1 eV. Lines are Gaussians, 1 eV wide at half height, and there are no vibrations or excitations of a second electron. Everything is for 528 to 548 eV. The edge is where the cross-section first reaches 0.25 Mb, the mean energy is weighted by it, and a peak is a maximum that stands out by 3% of the highest. An initial-state shift is the depth of r²SCAN's 1s level with no hole, less the mean in the perfect cell. For that, the levels of the half of the atoms that lie furthest from the defect are aligned with the perfect cell's. The O is the hydroxyl's, or at a vacancy the one within 4 Å whose level the vacancy changes most, up or down. It's compared with the O at the same site of the perfect film. A film's spectrum would be the mean over all its O. In, Ga and Zn count as bonded to O within 2.65, 2.35 and 2.5 Å, and to H within 2.45, 2.2 and 2.25, and H to O within 1.3.", "film's_making": "The film is modelled by 6 cubic, periodic and stoichiometric cells of 150 atoms, with no surface and no hydrogen of their own. A learned potential cooled each from a melt, at 30 K/ps from 1,900 to 700 K, at no pressure. Most compositions were cooled more slowly, but those like this one then tend to crystallise. 2 more of this film's cells were dropped for beginning to crystallise. r²SCAN relaxed the cells to zero pressure, though a cube keeps a shear stress of about 1 GPa, and aged them: it put a vacancy (neutral, and +2) or a proton at each O, or a hydride beside each metal atom, relaxed, undid that and relaxed again, and kept any form that was over 0.04 eV lower with no O–O or metal–metal bond. A wider search can still find lower ones. A sputtered or ALD film isn't made so, and its structure may differ.", "known_errors": "At three sites in r²SCAN with a whole hole, a 3×3×3 mesh in place of the four k-points changed the cross-section by 1% on average, and moved the edge and peaks by at most 0.1 eV, though a faint peak can come or go. No larger cell was tried, and no second code has repeated a spectrum.", "lab_check": "Six measured peaks of crystalline β-Ga₂O₃, In₂O₃ and Mg(OH)₂ were compared with our nearest ones. On the scale that we had fixed beforehand, from the highest peaks of ZnO and MgO, r²SCAN's with a whole hole were 1.0 eV off on average, or 30% of the peaks' spacing, which misses our bar of 15%. That matched different peaks of MgO, so after seeing the spectra we set the scale here on ZnO alone. On it the miss is 0.5 eV (15%) with a whole hole in either functional, which is no fresh test. Half a hole does as well on the oxides, but gives no separate first peak in the hydroxide. The heights weren't checked, and we found no measured spectrum of a film like these or of a defect.", "series": "O K edges: oxygen vacancies in amorphous In–Zn oxide (In:Zn = 1:5)", "cell": {"name": "cell 1, site 131", "atoms_with_no_defect": "In12 Zn60 O78", "side_Å": 12.31, "film's_density_g/cm³": 5.92}, "charge": "0", "metals_about_the_vacant_site_in_the_perfect_film": "InZn3", "atoms_within_4_Å_of_the_defect_or_described_below,_by_their_numbers_in_this_cell,_xyz_in_Å": "the vacant site: 0.00 0.00 0.00; Zn 32: -1.03 1.29 -0.14; Zn 58: -0.60 -0.90 -1.43; Zn 65: 0.13 -0.34 2.09; In 9: 2.02 -0.79 0.03; O 76: 0.78 -2.24 -0.84; O 135: -1.87 0.00 1.86; O 88: 1.98 0.45 1.78; Zn 47: 1.39 1.70 -1.93; O 120: -0.19 2.73 1.16; O 83: -0.37 2.45 -1.73; O 130: -2.41 -1.75 -0.89; O 82: 2.77 0.28 -1.63; O 121: 1.44 -2.15 2.06; Zn 37: -2.71 -1.58 1.10; O 93: -3.00 1.63 -0.15; O 128: -0.23 -1.04 -3.30; O 97: 2.44 2.73 -0.34; In 11: 1.95 2.73 1.72; Zn 53: 0.17 -3.87 0.14", "about_this_form": ["In r²SCAN this form's highest filled level lies over the conduction edge or within 0.3 eV of it, so in a larger cell the band may take its electrons.", "The perfect film here is a lower form of the cell, to which the search for this defect led."], "O": "atom 88", "is": "the most changed O within 4 Å", "neighbours_(and_how_many_O_each_metal_has)": "Zn at 2.03 Å (4 O), In at 2.15 Å (5 O), In at 2.21 Å (5 O), In at 2.28 Å (6 O)", "from_the_defect_Å": 2.7, "in_the_perfect_film": "Zn at 2.11 Å (5 O), In at 2.15 Å (5 O), In at 2.19 Å (6 O), In at 2.25 Å (6 O)", "moved_from_there_Å": 0.09, "initial-state_shift_in_r²SCAN_eV": 0.57, "of_which_the_change_from_the_perfect_film_eV": 0.47, "absorption_in_the_perfect_film": {"cross-section_in_Mb_at_every_0.5_eV_from_528_eV": {"r²SCAN, whole hole": "0.00 0.00 0.00 0.00 0.01 0.04 0.11 0.27 0.52 0.79 0.99 1.04 0.93 0.73 0.62 0.57 0.54 0.60 0.69 0.80 0.80 0.70 0.63 0.57 0.51 0.51 0.53 0.54 0.49 0.40 0.33 0.31 0.31 0.32 0.33 0.32 0.30 0.28 0.27 0.30 0.32", "r²SCAN, half a hole": "0.00 0.00 0.00 0.01 0.03 0.09 0.20 0.36 0.56 0.79 1.03 1.11 1.02 0.87 0.77 0.65 0.62 0.69 0.84 0.99 0.95 0.86 0.77 0.68 0.66 0.69 0.72 0.70 0.59 0.47 0.40 0.38 0.38 0.38 0.37 0.35 0.33 0.32 0.33 0.35 0.36", "LAK, whole hole": "0.00 0.00 0.00 0.00 0.01 0.04 0.12 0.28 0.52 0.77 0.97 1.03 0.93 0.71 0.60 0.55 0.52 0.59 0.68 0.77 0.76 0.67 0.61 0.55 0.50 0.50 0.52 0.52 0.48 0.39 0.32 0.31 0.31 0.32 0.32 0.32 0.30 0.27 0.27 0.29 0.32"}, "peaks_in_eV_(and_Mb)": {"r²SCAN, whole hole": "533.4 (1.05), 537.7 (0.82), 541.3 (0.54)", "r²SCAN, half a hole": "533.4 (1.11), 537.6 (1.00), 541.1 (0.72)", "LAK, whole hole": "533.4 (1.03), 537.7 (0.78), 541.3 (0.52)"}, "edge_eV": {"r²SCAN, whole hole": 531.44, "r²SCAN, half a hole": 531.17, "LAK, whole hole": 531.43}, "mean_energy_eV": {"r²SCAN, whole hole": 538.14, "r²SCAN, half a hole": 538.22, "LAK, whole hole": 538.13}}, "absorption_with_the_defect": {"cross-section_in_Mb_at_every_0.5_eV_from_528_eV": {"r²SCAN, whole hole": "0.00 0.00 0.00 0.00 0.00 0.04 0.15 0.38 0.78 1.08 0.95 0.75 0.66 0.65 0.64 0.63 0.58 0.56 0.61 0.71 0.75 0.66 0.59 0.57 0.51 0.46 0.45 0.46 0.49 0.48 0.43 0.37 0.35 0.33 0.34 0.35 0.34 0.31 0.29 0.30 0.33", "r²SCAN, half a hole": "0.00 0.00 0.00 0.01 0.04 0.13 0.30 0.58 0.94 1.13 1.04 0.84 0.76 0.76 0.78 0.74 0.67 0.65 0.73 0.90 0.89 0.79 0.75 0.68 0.61 0.57 0.56 0.59 0.60 0.57 0.49 0.43 0.40 0.39 0.41 0.40 0.36 0.34 0.34 0.36 0.37", "LAK, whole hole": "0.00 0.00 0.00 0.00 0.01 0.05 0.17 0.39 0.78 1.04 0.89 0.71 0.66 0.65 0.63 0.61 0.56 0.56 0.60 0.69 0.72 0.63 0.57 0.54 0.49 0.44 0.44 0.44 0.47 0.47 0.41 0.37 0.34 0.33 0.34 0.35 0.34 0.30 0.28 0.29 0.32"}, "peaks_in_eV_(and_Mb)": {"r²SCAN, whole hole": "532.6 (1.08), 537.9 (0.76), 542.2 (0.49)", "r²SCAN, half a hole": "532.5 (1.14), 537.7 (0.92), 541.9 (0.60)", "LAK, whole hole": "532.5 (1.04), 537.8 (0.73), 542.2 (0.48)"}, "edge_eV": {"r²SCAN, whole hole": 531.26, "r²SCAN, half a hole": 530.89, "LAK, whole hole": 531.23}, "mean_energy_eV": {"r²SCAN, whole hole": 538.17, "r²SCAN, half a hole": 538.09, "LAK, whole hole": 538.16}}, "change_from_the_perfect_film_eV": {"edge": {"r²SCAN, whole hole": -0.18, "r²SCAN, half a hole": -0.28, "LAK, whole hole": -0.2}, "mean energy": {"r²SCAN, whole hole": 0.03, "r²SCAN, half a hole": -0.13, "LAK, whole hole": 0.03}}, "run_times": ["r²SCAN ground state, with core levels and field gradients, in VASP, 2 runs (149 to 150 atoms): 295 to 401 s each on 16 vCPUs (AMD EPYC, Intel Xeon).", "r²SCAN single point with a core hole, and its absorption at that density, in VASP, 2 runs (149 to 150 atoms): 1,168 to 1,465 s each on 16 vCPUs (AMD EPYC, Intel Xeon).", "r²SCAN single point with half a core hole, and its absorption at that density, in VASP, 2 runs (149 to 150 atoms): 1,360 to 1,436 s each on 16 vCPUs (AMD EPYC).", "LAK single point with a core hole, and its absorption at that density, in VASP, 2 runs (149 to 150 atoms): 937 to 1,756 s each on 16 vCPUs (AMD EPYC, Intel Xeon).", "LAK ground state, with core levels and field gradients, in VASP, 2 runs (149 to 150 atoms): 449 to 676 s each on 16 vCPUs (AMD EPYC, Intel Xeon)."]}